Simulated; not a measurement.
{"formula": "Rh2PtGe", "space_group": "Cmcm", "property": "band gap", "method": {"name": "HSE06, without phonons or spin–orbit coupling", "program": "dft", "known_error": "In our tests HSE06 closed several narrow gaps, of up to 0.3 eV, and an optical one of 0.75 eV. A zero can also be false where the real crystal has a lower symmetry."}, "notes": ["The remaining notes are on the crystal's structure and ground state.", "The magnetic orders were compared without spin–orbit coupling, which is strong on Rh, and can change which is lowest."], "caution": "The crystal's structure or ground state is in some doubt; see the notes after the results.", "values": {"band_gap_eV": 0.0}, "structure": {"cell": {"a": 2.862, "b": 10.93, "c": 7.364}, "sites": [["Rh", "8f", 0, 0.1352, 0.0525], ["Pt", "4c", 0, 0.4682, 0.25], ["Ge", "4c", 0, 0.7664, 0.25]], "relaxed_in": "r²SCAN", "starting_structure": "a calculated one from the Alexandria database"}, "ground_state": {"method": "r²SCAN", "program": "dft", "energy_above_hull_meV_per_atom": 98, "band_gap_eV": 0.0, "band_gap_with_spin_orbit_eV": 0.0, "magnetic_order": "ferromagnetic"}, "notes_on_the_results": {"notes": ["Neither spin has a gap at the Fermi level in HSE06.", "The remaining notes are on the crystal's structure and ground state.", "DFT often gives a metal weak moments that the real one lacks, so this one's may not be real."]}, "run_times": {"this_property": ["HSE06 single point with band energies (8 atoms, 144 k-points, bands at 11 k-points, spin-polarised): 39 s on 16 vCPUs (AMD EPYC).", "HSE06 single point (8 atoms, 144 k-points, spin-polarised): 27 s on 16 vCPUs (AMD EPYC).", "Together these used 18 vCPU-minutes."]}}